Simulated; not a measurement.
{"what": "the F 1s, Ga 2p, Al 2p and O 1s XPS lines at a defect", "defect": "a dangling bond on Ga, backed by three As", "passivant": "F", "place": "1.1 Å into the In₀.₅Ga₀.₅As from interface 1, the upper (110) face of In₀.₅Ga₀.₅As under Al₂O₃", "stack": "Al₂O₃ on In₀.₅Ga₀.₅As(110)", "series": ["XPS lines: F on the dangling bonds in a stack of Al₂O₃ on In₀.₅Ga₀.₅As(110)"], "model": "The clean cell has 262 atoms and is 11.8 × 12.5 Å in the plane. It repeats 18 Å of In₀.₅Ga₀.₅As and 12 Å of amorphous Al₂O₃, with no vacuum. The cell is a periodic stack of 18 Å of In₀.₅Ga₀.₅As(110), at its own r²SCAN lattice in the plane, and 12 Å of amorphous Al₂O₃, of about 3.2 g/cm³. The alloy is ordered, with In and Ga in alternate (110) planes, and Ga in the outer ones. The channel's two faces have 8 Ga–O, 4 As–Al, 2 Ga–H and 2 As–H bonds. The film has just enough oxygen to close every shell. The learned potentials NEP89 and PET-MAD melted the film and cooled it over about 110 ps, with restraints that kept the faces' chosen bonds, the layers and a small dipole, and kept it from crystallising. It was chosen from several such quenches for a clean gap and a weak field in the channel, in r²SCAN. r²SCAN made and undid 12 defects in it, to let it settle, and relaxed its atoms and its period. A real interface has many local structures, and this is only one model. Its faces' As was allowed to bond to the film's metal but not to O, which sets a large dipole. Six As and two Ga atoms there are threefold. In HSE06 the film's bands, and probably its defects' levels with them, lie 1.5 eV lower against the channel than on a cation-terminated (001) face, and the barrier for electrons is 1.2 eV in place of 2.8. Measured barriers are nearer the latter.", "method": "XPS binding energies by ΔSCF in VASP 6.6.1, with plane waves to 420 eV and PAW potentials, in the screened hybrid HSE06, the meta-GGA r²SCAN and the GGA PBEsol, each self-consistent. A binding energy is the total energy with one core electron taken from one atom, less the ground state's, with the atoms held. The valence electrons relax about the hole. The hole is spherical and has no spin, and the other core electrons are frozen, so there are no multiplets, spin–orbit splittings, satellites or widths. The structures were relaxed beforehand in our DFT code's HSE06. The runs have the one k-point (¼, ¼, ¼). The electron leaves the cell, and the hole's periodic images are removed by this study's own solution of Komsa and Pasquarello's model, with the layers' calculated optical permittivities. That leaves a lone hole at its nearest interface, with the thick layer on each side going on for ever, and with any layer of under 8.5 Å between them as it is. No layer has free carriers. The defect has the lowest form that a search found near its site, from starts that were built by rule or proposed by learned potentials. It's named as it was built, and its bonds show what it became. Only a few of the added and near atoms have a hole. Most near ones were picked for a bond to an added atom or for the largest change of their potential in our DFT code, so they aren't typical. Each charge has the spin that a search for lower electronic states found in our DFT code, and keeps it with the hole. Of the charges that stayed at the defect, those given are up to three that HSE06 has lowest as the Fermi level crosses the gap of In₀.₅Ga₀.₅As, with the one at its top, and the neutral one of a bare O vacancy. None under −4 was tried, and those over +4 only for some impurities and added protons. The defect's own images are removed by that model too, with static permittivities, and its cell is lined up with the clean stack at the far atoms. The PAW files are Al_GW, As_GW, F, Ga_d, H, In_d and O. VASP's warning from BRMIX comes once, as a charged cell's run starts from neutral atoms' densities, and is harmless there. Where mixing didn't settle, a run went on by direct minimisation, and any error from FEXCP is that first try's.", "known_errors": "Against measurements, this study's HSE06 values (r²SCAN's at metals) were off on average by 0.32 eV (28.4%) in 55 shifts of atoms at interfaces or defects (with the right sign in 50 of the 51 of 0.3 eV or more), 0.33 eV (12.1%) in 16 shifts between layers (with the right sign in 16 of the 16 of 0.3 eV or more) and 0.42 eV (42% of a typical shift of 1 eV) in 38 lines counted from another element's or from a metal's Fermi level. Our marks are 25% with nine right signs in ten for each of the first two groups, and 0.5 eV for the third. By those, the first misses. Without GeO₂'s values, whose miss led us to change Ge's PAW file, the first group was 0.29 eV (26.6%) off, and the first misses. 49 more measured values have no calculated one. A measured peak's assignment to a bonding is itself often inferred, and some were measured on another shell, as Ga's and Ge's 3d. Of the shifts in the first two groups, Ga's 6 were 0.39 eV (55%) off, too small; O's 12 were 0.50 eV (32.1%) off. As a test of the frozen core, HSE06's shifts between gas molecules were set against all-electron ΔSCF in PySCF: F 1s was, on average over 9 shifts, 0.05 eV (3%) off, mostly too large; Ga 2p was, on average over 2 shifts, 0.08 eV (5%) too large; Al 2p was, on average over 2 shifts, 0.15 eV (12%) off; O 1s was, on average over 15 shifts, 0.02 eV (1%) off. In r²SCAN, a cell of twice the area moved six shifts in three clean stacks by up to 0.04 eV (4% of a shift of 1 eV), and a 4 × 4 mesh of k-points by up to 0.01. A shift between two layers includes this model's interface dipole. Its error can only be judged from the band offsets, which have the functional's own error too. In our DFT code's HSE06 its barrier for holes from In₀.₅Ga₀.₅As into amorphous Al₂O₃, as a mean over its interfaces, is 1.04 eV (39%) over one laboratory's measurement. Over this study's defects the size checks average 0.02, 0.03 and 0.07 eV at charges 0, ±1 and ±2 (about 9, 3 and 6% of the initial-state changes), though far-reaching forms have none. At ±3 and ±4, where few have one, the correction for the defect's images averages 0.4 eV (25%). No higher charge has one, so those are the least sure. ", "conventions": "A shift is positive where the binding energy is higher, and counts from a layer's mean line in the clean stack: Ga 2p from that of the In₀.₅Ga₀.₅As and Al 2p and O 1s from that of the amorphous Al₂O₃. A mean line is that of the layer's regular inner atoms, with their mean initial state and the mean screening of up to three of them. A shift's initial-state part is that of the core's Kohn–Sham level in the ground state, and its final-state part is the rest, which comes from how the hole is screened. Each binding energy is calculated as a difference from the same line in a gas, and put on an absolute scale by the measured F 1s at 694.23 eV in HF (as given in Huang, J. Chem. Theory Comput., 20, 7990, 2024), Al 2p at 79.33 eV in Al(C₅H₇O₂)₃ (as given in Schaaf, Lawrence Berkeley Laboratory preprint LBL-4176, 1975, on an old scale that is probably about 0.2 eV low) and O 1s at 539.9 eV in H₂O (as given in Huang, J. Chem. Theory Comput., 20, 7990, 2024). A shift uses no measured value. The valence edge of In₀.₅Ga₀.₅As is its bulk's, at the layer's middle in the clean stack, in each functional's own bands, and a crystal's includes spin–orbit coupling. Its distance from this cell's last filled level is our DFT code's, with r²SCAN's for PBEsol. A measurement from the Fermi level is higher by that level's height over the edge. An IAO charge is an atom's charge in our DFT code's intrinsic atomic orbitals, in HSE06, without the hole. Atoms keep their numbers in the clean stack. A depth counts from the plane that divides two layers, which an interface's own atoms can lie on either side of. Interface 1 is the upper (110) face of In₀.₅Ga₀.₅As under Al₂O₃. Interface 2 is the lower (110) face of In₀.₅Ga₀.₅As under Al₂O₃. Added atoms follow the last. A change is an atom's binding energy with the defect, less its own in the clean stack. Places in Å count from the defect's centre, with z across the layers.", "mean_lines_of_the_clean_stack": [{"line": "Ga 2p", "layer": "In₀.₅Ga₀.₅As", "inner_atoms": 18, "of_which_a_hole_counts_in_the_mean": 1, "shift_eV": "the zero", "Ga 2p binding energy from the valence edge of In₀.₅Ga₀.₅As, less that of gaseous GaCl₃ from the vacuum, eV": {"HSE06": -9.52, "r²SCAN": -9.32, "PBEsol": -9.06}, "standard_deviation_of_their_initial_state_shifts_in_PBEsol_eV": 0.04, "slope_of_the_layer's_initial_state_shifts_along_z_in_PBEsol_eV_per_nm": -0.1, "part of the line that is screening by the other layers, in the continuum model, eV": 0.02}, {"line": "Al 2p", "layer": "amorphous Al₂O₃", "inner_atoms": 31, "of_which_a_hole_counts_in_the_mean": 3, "shift_eV": "the zero", "Al 2p binding energy from the valence edge of In₀.₅Ga₀.₅As, eV": {"HSE06": 75.54, "r²SCAN": 75.69, "PBEsol": 75.74}, "standard_deviation_of_their_initial_state_shifts_in_PBEsol_eV": 0.32, "slope_of_the_layer's_initial_state_shifts_along_z_in_PBEsol_eV_per_nm": -0.34, "part of the line that is screening by the other layers, in the continuum model, eV": -0.15}, {"line": "O 1s", "layer": "amorphous Al₂O₃", "inner_atoms": 50, "of_which_a_hole_counts_in_the_mean": 3, "shift_eV": "the zero", "O 1s binding energy from the valence edge of In₀.₅Ga₀.₅As, eV": {"HSE06": 532.25, "r²SCAN": 532.46, "PBEsol": 532.57}, "standard_deviation_of_their_initial_state_shifts_in_PBEsol_eV": 0.51, "slope_of_the_layer's_initial_state_shifts_along_z_in_PBEsol_eV_per_nm": -0.34, "part of the line that is screening by the other layers, in the continuum model, eV": -0.17}], "the_same_atoms_in_the_clean_stack": [{"atom": "Ga100", "place": "1.2 Å into the In₀.₅Ga₀.₅As from interface 1", "bonds_angstrom": {"H110": 1.588, "As89": 2.43, "As102": 2.487, "As99": 2.501}, "iao_charge": 0.06, "Ga 2p shift, eV": {"HSE06": -0.49, "r²SCAN": -0.45, "PBEsol": -0.43}, "parts_of_PBEsol's_shift_eV": {"initial_state": -0.5, "final_state": 0.07}}, {"atom": "Al204", "place": "1.6 Å into the amorphous Al₂O₃ from interface 1", "bonds_angstrom": {"O203": 1.755, "O111": 1.758, "O252": 1.773, "O124": 1.819}, "iao_charge": 1.37, "Al 2p shift, eV": {"HSE06": -0.17, "r²SCAN": -0.18, "PBEsol": -0.19}, "parts_of_PBEsol's_shift_eV": {"initial_state": 0.09, "final_state": -0.28}}, {"atom": "O203", "place": "1.6 Å into the amorphous Al₂O₃ from interface 1", "bonds_angstrom": {"Al204": 1.755, "Al210": 1.782, "Al163": 1.964}, "bond_angles_degrees": [115, 118, 121], "iao_charge": -0.88, "O 1s shift, eV": {"HSE06": -0.37, "r²SCAN": -0.36, "PBEsol": -0.36}, "parts_of_PBEsol's_shift_eV": {"initial_state": 0.21, "final_state": -0.57}}], "with_the_defect": [{"charge": "0", "net_spin_moment_mu_B": 0, "Fermi levels at which our DFT code's HSE06 has it lowest of the charges that stayed at the defect, in eV over the valence edge of In₀.₅Ga₀.₅As where that layer comes nearest, in a gap of 0.52 eV": [0.0, 0.52], "place": "0.6 Å into the In₀.₅Ga₀.₅As from interface 1", "new_bonds_angstrom": {"Ga100–F263": 2.02, "Al204–F263": 1.83}, "atoms_with_a_hole": [{"atom": "F263", "which": "added", "place": "0.3 Å into the amorphous Al₂O₃ from interface 1", "bonds_angstrom": {"Al204": 1.827, "Ga100": 2.025}, "bond_angles_degrees": [147], "iao_charge": -0.51, "F 1s binding energy from the valence edge of In₀.₅Ga₀.₅As, eV": {"HSE06": 685.17, "r²SCAN": 685.46, "PBEsol": 685.52}}, {"atom": "Ga100", "which": "bonded to the added F", "place": "1.4 Å into the In₀.₅Ga₀.₅As from interface 1", "bonds_angstrom": {"F263": 2.025, "As102": 2.433, "As89": 2.447, "As99": 2.505}, "iao_charge": 0.35, "Ga 2p shift, eV": {"HSE06": 0.35, "r²SCAN": 0.36, "PBEsol": 0.3}, "parts_of_PBEsol's_shift_eV": {"initial_state": -0.02, "final_state": 0.32}, "change_eV": {"HSE06": 0.84, "r²SCAN": 0.81, "PBEsol": 0.73}, "parts_of_PBEsol's_change_eV": {"initial_state": 0.49, "final_state": 0.24}}, {"atom": "Al204", "which": "bonded to the added F", "place": "1.4 Å into the amorphous Al₂O₃ from interface 1", "bonds_angstrom": {"O111": 1.79, "O203": 1.815, "F263": 1.827, "O252": 1.866, "O124": 1.887}, "iao_charge": 1.36, "Al 2p shift, eV": {"HSE06": -0.24, "r²SCAN": -0.23, "PBEsol": -0.24}, "parts_of_PBEsol's_shift_eV": {"initial_state": -0.06, "final_state": -0.18}, "change_eV": {"HSE06": -0.07, "r²SCAN": -0.05, "PBEsol": -0.05}, "parts_of_PBEsol's_change_eV": {"initial_state": -0.15, "final_state": 0.1}}, {"atom": "O203", "which": "3.3 Å from the defect's centre", "place": "1.7 Å into the amorphous Al₂O₃ from interface 1", "bonds_angstrom": {"Al210": 1.765, "Al204": 1.815, "Al163": 1.862}, "bond_angles_degrees": [114, 120, 125], "iao_charge": -0.89, "O 1s shift, eV": {"HSE06": -0.76, "r²SCAN": -0.76, "PBEsol": -0.72}, "parts_of_PBEsol's_shift_eV": {"initial_state": -0.35, "final_state": -0.37}, "change_eV": {"HSE06": -0.39, "r²SCAN": -0.39, "PBEsol": -0.36}, "parts_of_PBEsol's_change_eV": {"initial_state": -0.55, "final_state": 0.19}}], "near_atoms_angstrom": {"Ga100": [-0.4, 0.3, -0.88], "F263": [0.4, -0.3, 0.88], "As102": [-1.97, -1.49, -0.38], "Al204": [0.84, -1.7, 1.97], "As89": [1.48, 0.56, -2.42], "As99": [-1.4, 2.56, -0.45], "O111": [0.49, -3.07, 0.87], "O244": [0.23, 1.57, 2.85], "O203": [2.28, -0.64, 2.28], "O124": [-0.73, -1.36, 2.96], "Al172": [-1.09, 0.38, 3.14], "Ga101": [-0.48, -3.37, -0.73], "O231": [-2.19, 1.45, 2.34], "Al153": [-0.9, 2.87, 1.92], "Al210": [1.89, 0.91, 3.02], "In90": [-3.1, -1.56, -2.64], "Ga78": [0.09, 0.53, -4.5], "O252": [1.55, -3.08, 3.01], "In88": [-3.05, 2.56, -2.51]}, "PBEsol's initial-state changes of the near atoms' lines, with no hole, eV": {"Ga100 2p": 0.49, "As102 3d": 0.04, "Al204 2p": -0.15, "As89 3d": 0.18, "As99 3d": 0.13, "O111 1s": -0.22, "O244 1s": -0.02, "O203 1s": -0.55, "O124 1s": -0.46, "Al172 2p": -0.09, "Ga101 2p": -0.05, "O231 1s": -0.02, "Al153 2p": 0.07, "Al210 2p": -0.16, "In90 3d": -0.04, "Ga78 2p": 0.08, "O252 1s": -0.28, "In88 3d": 0.07}}], "agreement_of_the_functionals_on_the_changes": {"margin": 0.1, "all methods": {"on_each_atom's_sign": {"agree": 2, "disagree": 0, "too_close_to_tell": 1}, "on_each_pair's_order": {"agree": 3, "disagree": 0}}, "r²SCAN against HSE06": {"on_each_atom's_sign": {"agree": 2, "disagree": 0, "too_close_to_tell": 1}, "on_each_pair's_order": {"agree": 3, "disagree": 0}, "mean_difference": -0.00333, "mean_absolute_difference_as_percent_of_the_mean_size": 3.8, "mean_absolute_difference_in_changes_between_atoms_as_percent_of_their_mean_size": 4.1}, "PBEsol against HSE06": {"on_each_atom's_sign": {"agree": 2, "disagree": 0, "too_close_to_tell": 1}, "on_each_pair's_order": {"agree": 3, "disagree": 0}, "mean_difference": -0.02, "mean_absolute_difference_as_percent_of_the_mean_size": 12.3, "mean_absolute_difference_in_changes_between_atoms_as_percent_of_their_mean_size": 11.4}}, "median minutes for one hole on 32 CPUs, with each functional starting from the last one's orbitals": {"PBEsol": 5.0, "r²SCAN": 7.7, "HSE06": 42.8}, "run_times": ["single points of the ground state in VASP, in PBEsol, then r²SCAN, then HSE06, 2 runs (262 atoms): 3,936 to 8,737 s each on 32 vCPUs (AMD EPYC, Intel Xeon).", "single points with a core hole in VASP, in PBEsol, then r²SCAN, then HSE06, 14 runs (262 atoms): 2,308 to 5,218 s each on 32 vCPUs (AMD EPYC, Intel Xeon)."]}